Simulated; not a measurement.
{"formula": "GdNiAl2", "space_group": "Cmcm", "property": "magnetic moments under pressure", "method": {"name": "r²SCAN, from cells of slightly less and more volume with the shape and atoms relaxed, at 0 K", "program": "dft", "known_error": "In our tests of r²SCAN on three strongly magnetic metals, the net moment's fall with pressure was within 12% of the measured one in two of them, but three times too small in YFe₂, and in 29 crystals whose d ln m/d ln V was 1 or more, another meta-GGA found no magnetic order in half, and typically differed by a factor of two in the rest."}, "notes": ["The remaining notes are on the crystal's structure and ground state.", "r²SCAN can choose the wrong magnetic order in a metal."], "structure": {"cell": {"a": 4.054, "b": 10.357, "c": 6.866}, "sites": [["Gd", "4c", 0, 0.0569, 0.25], ["Ni", "4c", 0, 0.7834, 0.25], ["Al", "8f", 0, 0.3362, 0.056]], "relaxed_in": "r²SCAN", "starting_structure": "a calculated one from the Materials Project"}, "values": {"log_moment_slope_with_log_volume": -0.06, "hydrostatic_bulk_modulus_GPa": 88.5}, "ground_state": {"method": "r²SCAN", "program": "dft", "energy_above_hull_meV_per_atom": 0, "magnetic_order": "ferromagnetic"}, "notes_on_the_results": {"notes": ["With 2% less and more volume (steps of 0.02 in ln V), and the shape and atoms relaxed, in the same magnetic order, the pressure changes by +1.83 and −1.71 GPa, which is a bulk modulus of 88.5 GPa. Each 1% of volume changes a by 0.17%, b by 0.55% and c by 0.28%.", "The integral of the spin density's size, which is 1.90 μB per atom, changes by +0.15% when squeezed and by −0.09% when stretched, so d ln m/d ln V is −0.06. The net moment changes by +0.021 and −0.017 μB per formula unit."]}, "run_times": {"this_property": ["r²SCAN relaxation in a fixed cell, 8 runs (8 atoms, 600 k-points, spin-polarised): from 15 s (1 step) to 32 s (4 steps) on 16 vCPUs (AMD EPYC), summing to 3.1 min."]}}